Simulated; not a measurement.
{"step": "Si2Cl6* → 2 SiCl3*", "covered_by": "CO*, 10 in the cell, or 8.1 a nm²", "face": "tetragonal MoSi₂(112)", "about": "Part of a network of reactions for the thermal atomic layer deposition of MoSi2 on itself. The slab was cut from the crystal at rev-vdW-DF2's lattice (a = 3.215, c = 7.867 Å), and is 8.3 Å thick, with its lowest 57% of atoms held and Si outermost. In rev-vdW-DF2 it had the lowest surface energy of 19 endings of 9 low-index faces that aren't polar, each in its smallest cell, at chemical potentials midway between those of the film's equilibria with its two neighbouring solids. In rev-vdW-DF2's tests of this slab with Cl, CO and an adatom, a finer k-mesh than the energies' moved an energy of adsorption by up to 0.02 eV (1.8%), a wider cell (where the site was the same) by 0.03 eV (2.3%), and more held layers by 0.09 eV (7.4%), where the percentages are of those energies' mean size. Its outer atoms shift off their symmetric places, in patterns that lie within 0.02 eV a cell of one another. The film is taken to be this form of the crystal, though it may grow in another, or be amorphous.", "method": "Plane-wave PAW DFT in our DFT code. rev-vdW-DF2 made the structures and vibrations, from starts that learned potentials proposed, and r²SCAN+rVV10, optB88-vdW and RPBE are single points on those structures. optB88-vdW is close kin to rev-vdW-DF2, so their agreement shows little. RPBE has no dispersion, so it binds large fragments too weakly, to the slab and to each other. A star marks what is adsorbed. Energies are electronic, with no zero-point energy unless they say so. PET-MAD ran with D3 dispersion. The slab is Mo24Si60, with its lowest 48 atoms held, in a cell of 1.24 nm² by 30 Å, with a dipole correction. Its k-mesh is 2×2 shifted for structures and 3×3 for energies, which are extrapolated from a Gaussian smearing of 0.2 eV. Each energy had a search for lower electronic states. rev-vdW-DF2's also tested for a magnet, and the other methods have spin only where it found one. In a bond or a structure the slab's atoms are marked (s) and the layer's (l), and z is from the slab's highest atom under the layer alone. Atoms count as bonded within 1.22 times the sum of their covalent radii plus 0.1 Å, and hollows of different stacking aren't told apart. Wavenumbers are with the slab held still, so by the reduced mass the stretch of a bond to one of its atoms is too low, by up to about half where that atom is much the lighter. The layer is held still too, so the stretch of a heavy atom's bond to one of its light atoms can be several times too low. The layer's copies are spectators, and whatever the equation names is added to them. Every structure has that same count, which stay whole on the slab but are arranged anew, and its energy is taken against the layer alone, as its own search arranged it, which needn't be the lowest way. What is added can squeeze the spectators into the rest of a small cell, which can cost more than on a wide face at this coverage. Only a metal atom that is added, bare or in a complex, may bond to spectators, and not if one of its ligands is their like. Any other bond to one counts as another species, and so as another step. Whether such a layer would form, or last at a process's temperature, isn't tested here. Each reactant and product is at its lowest found, in a cell of its own with the whole layer. But Si2Cl6* was sought by landing the free molecule, so a lower form may lie behind a barrier. A path may pass through such a form, and the values still count from the given one.", "the_layer_alone_in_rev-vdW-DF2": {"copies_by_their_bonds": {"C to 1 Si": 3, "C to 1 Mo": 3, "C to 2 Si": 2, "C to 2 Si; O to 1 Si": 1, "C to 1 Mo and 1 Si": 1}, "it_rebuilds_the_face": "It moves atoms of the slab by up to about 1.6 Å."}, "search": "The learned potential PET-MAD began 36 scans and 80 guesses with the bonds half made, tried tops in 192 further arrangements of the spectators, and refined the lowest.", "known_errors": ["Against 15 barriers of small molecules on Ru, Rh, Ir and NiAl, derived from measurements (three are those of functionals that match molecular beams, one of them RPBE), the mean absolute error was 0.41 eV (46% of the mean size) in rev-vdW-DF2, 0.50 (55%) in r²SCAN+rVV10, 0.35 (39%) in optB88-vdW and 0.16 (18%) in RPBE. On average rev-vdW-DF2 put the 7 from the gas 0.56 eV (77%) too low, the 5 splittings on the surface 0.29 eV (31%) too low and the 3 recombinations 0.28 eV (22%) too high. In rev-vdW-DF2, 29 differences between them of over 0.2 eV (0.87 on average) were 58% off, and 86% had the right sign. So rev-vdW-DF2 missed our pass mark (0.2 eV and 25%, with differences under 50% off and 85% right in sign). RPBE met it. Trends between faces are barely tested. No measured case had a halogen, a precursor or a large ligand, or was on Mo or a silicide.", "That check is of clean faces. Among spectators only two values were checked, water's binding among O on Ru and CO's barrier to burning among O on Rh (with 0.44 of a layer, against the measured 0.5), and the mean absolute error was 0.18 eV (20% of the mean size) in rev-vdW-DF2, 0.33 (37%) in r²SCAN+rVV10, 0.18 (21%) in optB88-vdW and 0.27 (30%) in RPBE. These are too few for a pass.", "A lower arrangement may exist. A fragment that is no step's reactant has seldom had such a start.", "Of 161 random states and tops on covered faces, a search twice as long from another seed found one lower by over 0.1 eV for 29 (18%), by 1.12 eV at most, and only a higher one for 25. It found one for 1 of the 2 that had none.", "In 14 random cases with no spin in the narrower cells, VASP's r²SCAN+rVV10 gave the saddles' heights over their two ends within 0.008 eV of this program's on average (1.0% of their mean size), and 0.04 eV at worst."], "outcome": "Its barrier is unknown, which doesn't show that the step is slow. At the top that was found, a spectator had reacted or been pushed off, or an atom of the slab had left its site. That may mean that the layer leaves it no room or reacts with it, or only that the search failed.", "doubts": ["Some of these results are doubtful; see the notes after them."], "notes_on_the_results": {"doubts": ["Si2Cl6*, with the layer, moves an atom of the slab by about 1.67 Å, so it doesn't simply lie on the face as that was cut.", "In rev-vdW-DF2 3 of 4 starts of Si2Cl6* didn't stay as they were. The lowest of those moved an atom of the surface by 2.3 Å, 1.51 eV below the given state, which may be short-lived."]}, "run_times": ["a search for a fragment's layers with the learned potential PET-MAD (128 atoms): 5,764 s on 16 vCPUs (AMD EPYC).", "anneals by molecular dynamics, and relaxations with a learned potential, and not DFT (104 atoms): 109 s on one shared H100.", "relaxations with a learned potential, and not DFT (104 atoms): 1 s on one shared H100.", "rev-vdW-DF2 relaxation of a slab in our DFT code, 4 runs (104 atoms): 157 to 288 s each on 16 vCPUs (AMD EPYC).", "rev-vdW-DF2 single point on a slab in our DFT code, with a search for lower electronic states, 4 runs (104 to 112 atoms): 25 to 526 s each on 16 vCPUs (AMD EPYC, Intel Xeon).", "a search for a fragment's poses with the learned potential PET-MAD (92 atoms): 610 s on 16 vCPUs (AMD EPYC).", "a search for a step's saddles with the learned potential PET-MAD, 2 runs (92 to 112 atoms): 4,203 to 7,527 s each on 16 vCPUs (AMD EPYC, Intel Xeon).", "a search for a fragment's poses among spectators with the learned potential PET-MAD (112 atoms): 1,003 s on 16 vCPUs (Intel Xeon).", "rev-vdW-DF2 search for a saddle and its ends in our DFT code, with the learned potential PET-MAD choosing the steps, 2 runs (112 atoms): 895 to 2,028 s each on 16 vCPUs (AMD EPYC, Intel Xeon).", "r²SCAN+rVV10 single point on a slab in our DFT code, with a search for lower electronic states (104 atoms): 122 s on 16 vCPUs (AMD EPYC).", "optB88-vdW single point on a slab in our DFT code, with a search for lower electronic states (104 atoms): 73 s on 16 vCPUs (Intel Xeon).", "RPBE single point on a slab in our DFT code, with a search for lower electronic states (104 atoms): 73 s on 16 vCPUs (Intel Xeon).", "r²SCAN+rVV10 single point on a slab in our DFT code, with a search for lower electronic states, 2 runs (112 atoms): 212 to 319 s each on 32 vCPUs (AMD EPYC, Intel Xeon).", "optB88-vdW single point on a slab in our DFT code, with a search for lower electronic states, 2 runs (112 atoms): 118 to 134 s each on 32 vCPUs (AMD EPYC).", "RPBE single point on a slab in our DFT code, with a search for lower electronic states, 2 runs (112 atoms): 157 to 166 s each on 32 vCPUs (Intel Xeon).", "rev-vdW-DF2 force constants of an adsorbate by finite differences in our DFT code, 4 runs (112 atoms): 420 to 889 s each on 16 vCPUs (AMD EPYC, Intel Xeon).", "rev-vdW-DF2 single point on a slab in our DFT code, with a search for lower electronic states (112 atoms): 161 s on 32 vCPUs (AMD EPYC)."]}